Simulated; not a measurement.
{"formula": "Cu3SbS4", "space_group": "Pmn2_1", "property": "surface energy and work function", "of": {"face": "(0 1 0)", "termination": "CuSbS, with S at 0.09 Å beneath it as cut"}, "method": {"name": "r²SCAN on a slab", "program": "dft", "known_error": "In our r²SCAN tests, work functions were 0.2 eV too low on average and up to 0.7 (37 faces of 16 crystals), and five elements' mean surface energies within 21% of measurement; compounds' are untested."}, "notes": ["The surface stress is rough: in our test on one face of a metal, it went from 0.8 to 1.9 N/m with the mesh and the thickness.", "The cut breaks 4.2 Cu–S (2.30 Å) and 4.2 Sb–S (2.42 Å) bonds per nm², for the two new faces together.", "The slab is bare and stoichiometric. A learned potential (PET-OMat) chose its cut and starting positions, from which r²SCAN relaxed it. A reconstruction may have been missed, and no other thickness was tried.", "The values leave out spin–orbit coupling.", "The remaining notes are on the crystal's structure and ground state.", "A real form can lie above another if it is made at high pressure or temperature. DFT can also misrank two forms, as r²SCAN puts rutile above anatase, and hcp Co above bcc.", "r²SCAN puts Cu's and Ag's filled d levels too high, so such a compound's gap is typically 0.6 to 1.1 eV too narrow, and can close."], "caution": "Some of these results are doubtful; see the notes after them.", "structure": {"cell": {"a": 7.551, "b": 6.544, "c": 6.266}, "sites": [["Cu", "2a", 0, 0.1664, 0], ["Cu", "4b", 0.2514, 0.3316, 0.499], ["Sb", "2a", 0, 0.8333, 0.5026], ["S", "2a", 0, 0.1802, 0.6356], ["S", "2a", 0, 0.8324, 0.1145], ["S", "4b", 0.2388, 0.3428, 0.1352]], "relaxed_in": "r²SCAN", "starting_structure": "a calculated one from the Materials Project", "slab": {"atoms": 32, "thickness_A": 13.1, "surface_cell": {"a": 6.27, "b": 7.55, "gamma": 90.0}}}, "values": {"surface_energy_J_per_m2": 0.3, "work_function_eV": 5.29, "tensile_surface_stress_averaged_over_directions_N_per_m": 1.3, "outer_atoms_move_out_from_slab_middle_A": {"S": -0.19, "Sb": 0.29, "Cu": -0.63}}, "ground_state": {"method": "r²SCAN", "program": "dft", "energy_above_hull_meV_per_atom": 21, "magnetic_order": "none"}, "notes_on_the_results": {"notes": ["The atoms of so soft a crystal can stay where the learned potential left them, with forces under the limit, so the outer atoms' moves are unsure.", "Another cut of this face gives 0.26 J/m².", "The remaining notes are on the crystal's structure and ground state.", "Another structure of this formula, a measured one (COD 9011133) in space group I-42m, lies 7 meV per atom below the crystal."]}, "run_times": {"this_property": ["The learned potential PET-OMat, first guess at the structure, which DFT may not use (16 atoms): 10 s on 4 vCPUs (AMD EPYC).", "The learned potential PET-OMat, screening and relaxations of candidate slabs, 3 runs (at most 112 atoms): from 70 s (1 face) to 4.2 min (13 faces) on 16 vCPUs (AMD EPYC), summing to 6.6 min.", "r²SCAN relaxation in a fixed cell, 4 runs (cell with vacuum): from 50 s (32 atoms, 30 k-points, 4 steps) to 94 s (32 atoms, 36 k-points, 5 steps) on 16 vCPUs (AMD EPYC), summing to 4.8 min.", "r²SCAN single point, 7 runs: from 31 s (16 atoms, 9×9×9 k-mesh) to 2.1 min (32 atoms, 81 k-points, cell with vacuum) on 16 vCPUs (AMD EPYC), summing to 8.8 min.", "r²SCAN single point with band energies (48 atoms, 54 k-points, bands at 14 k-points, cell with vacuum): 2.0 min on 16 vCPUs (AMD EPYC).", "Together these used 5.9 vCPU-hours.", "These runs were for 4 cuts of its faces together."]}}